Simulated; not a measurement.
{"formula": "Ca2SnS4", "space_group": "Pnma", "property": "band gap under pressure", "method": {"name": "r²SCAN+rVV10, from cells of slightly less and more volume with the shape and atoms relaxed, at 0 K", "program": "dft", "known_error": "In our tests of r²SCAN on nine mostly stiff crystals without moments, the gap's dE/d ln V was on average 1.0 eV from the measured one and its dE/dP 7 meV per GPa, though a soft crystal's error per GPa can be many times that."}, "notes": ["The slopes leave out spin–orbit coupling, which can change them.", "The remaining notes are on the crystal's structure and ground state.", "The gap in r²SCAN+rVV10 is typically 20 to 30% too narrow, by our tests."], "caution": "Some of these results are doubtful; see the notes after them.", "values": {"gap_slope_with_pressure_meV_per_GPa": -4.8, "gap_slope_with_log_volume_eV": 0.21, "least_direct_gap_slope_with_log_volume_eV": 0.14, "hydrostatic_bulk_modulus_GPa": 43.5}, "structure": {"cell": {"a": 13.862, "b": 8.155, "c": 6.542}, "sites": [["Ca", "4a", 0, 0, 0], ["Ca", "4c", 0.2284, 0.25, 0.4908], ["Sn", "4c", 0.4071, 0.25, 0.915], ["S", "4c", 0.0653, 0.25, 0.7393], ["S", "4c", 0.407, 0.25, 0.2766], ["S", "8d", 0.1695, 0.5212, 0.2485]], "relaxed_in": "r²SCAN+rVV10", "starting_structure": "a calculated one from the Materials Project"}, "ground_state": {"method": "r²SCAN+rVV10", "program": "dft", "energy_above_hull_meV_per_atom": 22, "band_gap_eV": 2.77, "band_gap_with_spin_orbit_eV": 2.76, "magnetic_order": "none"}, "notes_on_the_results": {"notes": ["With 2% less and more volume (steps of 0.02 in ln V), and the shape and atoms relaxed, the pressure changes by +0.90 and −0.84 GPa, which is a bulk modulus of 43.5 GPa. Each 1% of volume changes a by 0.46%, b by 0.35% and c by 0.19%.", "The r²SCAN+rVV10 gap changes by −7 meV when squeezed and by +1 meV when stretched, so dE/d ln V is 0.21 eV and dE/dP is −4.8 meV per GPa. The two sides differ, so that slope is rough.", "The least direct gap changes by −5 meV when squeezed and by +1 meV when stretched, so its dE/d ln V is 0.14 eV and its dE/dP is −3.3 meV per GPa. The two sides differ, so that slope is rough.", "A slope of under 1 eV in the volume is within the method's error, so even its sign is unsure."]}, "run_times": {"this_property": ["r²SCAN+rVV10 relaxation in a fixed cell, 8 runs (28 atoms, 60 k-points): from 16 s (1 step) to 39 s (4 steps) on 16 vCPUs (AMD EPYC), summing to 3.8 min.", "r²SCAN+rVV10 single point with band energies, 3 runs (28 atoms, 18 k-points, bands at 33 k-points): 16 to 19 s each on 16 vCPUs (AMD EPYC), summing to 53 s.", "Together these used 74 vCPU-minutes."]}}